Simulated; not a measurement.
{"formula": "K2Sc2NpS6", "space_group": "C2/m", "property": "magnetic ground state among collinear orders", "method": {"name": "r²SCAN+rVV10", "program": "dft", "known_error": "On compounds of Ce, Yb and the actinides in our tests, it told rightly whether a magnet has a net moment or is an antiferromagnet in 29 of 41, and gave moments to 30 of 43 that have no magnetic order."}, "notes": ["The moments are spins alone, and a site's is that within a sphere whose radius is about 0.4 of its atom's shortest bond.", "The values with spin–orbit coupling rest on a further run, with no atom moved and the spins started along c. All the others leave it out. A small change in an actinide's spin doesn't show that the coupling matters little.", "A partly filled 5f shell has several states in r²SCAN, and a calculation can end in one that is up to 0.1 eV per atom above the lowest, with another gap and another ranking of the magnetic orders.", "The moments on neptunium are the spins alone, without the orbital moment, which opposes the spin and is usually as large or larger. The real moments on neptunium, and their order, may be quite different, or they may vanish.", "r²SCAN puts the filled 5f levels of neptunium too high and the empty ones too low, so the real gap may be much wider than r²SCAN's.", "With spin–orbit coupling a gap in r²SCAN+rVV10 is usually too narrow, so it needn't be nearer the real one than the gap without."], "caution": "Some of these results are doubtful; see the notes after them.", "structure": {"cell": {"a": 6.621, "b": 11.535, "c": 7.713, "beta": 106.64}, "sites": [["K", "4g", 0, 0.1661, 0], ["Sc", "4h", 0, 0.3333, 0.5], ["Np", "2c", 0, 0, 0.5], ["S", "4i", 0.2787, 0, 0.3065], ["S", "8j", 0.2346, 0.1716, 0.6928]], "relaxed_in": "r²SCAN+rVV10", "starting_structure": "a calculated one from the Alexandria database"}, "values": {"magnetic_order": "antiferromagnetic", "kind_of_order_is_decided_in_this_method": true, "net_moment_μB_per_formula_unit": 0.0, "site_moments_μB": {"Np": [2.91, -2.91]}, "with_spin_orbit": {"sizes_of_spin_moments_μB": {"Np": 2.75}}, "without_it_on_the_same_k_points": {"sizes_of_spin_moments_μB": {"Np": 2.91}}, "list_of_orders": [{"order": "spins opposed in half of the Np–Np pairs at 6.62 Å, 1/4 at 6.65 Å and none at 7.71 Å", "energy_meV_per_magnetic_atom": -240}, {"order": "the ground state's order (spins opposed in all of the Np–Np pairs at 6.62 Å, half at 6.65 Å and all at 7.71 Å)", "energy_meV_per_magnetic_atom": -0.9}, {"order": "spins opposed in all of the Np–Np pairs at 6.62 Å, half at 6.65 Å and none at 7.71 Å", "energy_meV_per_magnetic_atom": -0.8}, {"order": "spins opposed in none of the Np–Np pairs at 6.62 Å, none at 6.65 Å and all at 7.71 Å", "energy_meV_per_magnetic_atom": 0.0}, {"order": "parallel spins", "energy_meV_per_magnetic_atom": 0}]}, "ground_state": {"method": "r²SCAN+rVV10", "program": "dft", "energy_above_hull_meV_per_atom": 3}, "notes_on_the_results": {"notes": ["By their coarse meshes of k-points, the list's energies can be several meV off.", "Spins are opposed in all of the Np–Np pairs at 6.62 Å and in half at 6.65 Å. The spins form alternating (1 1 −1) layers, 5.1 Å apart. With its spins parallel, the net moment is 3.00 μB per formula unit, which counts the spin outside the spheres too.", "This is the lowest state found from eight collinear starts. The list's distances and energies, per Np, are from rougher runs with fewer k-points, on the structure relaxed from parallel spins. With the full k-points, and relaxed only where that promised a gain, this state lies 0.7 meV per Np below parallel spins. Relaxing this order promised next to no gain, so its structure is the one to which the parallel start relaxed. The order that is lowest in the list ends 0.3 meV per Np above this one. The list leaves out further states, from +239 up.", "The list's differences are far larger than the final runs', so its states probably have other fillings of the orbitals, and those differences aren't couplings of the spins."]}}